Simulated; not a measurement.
{"step": "cyclo[CCH2CCHCHCHCHCH]* → cyclo[CCCH2CCHCHCHCH]* + H*", "face": "PtSi(011)", "about": "Part of a network of reactions for the thermal atomic layer deposition of PtSi on itself. The slab was cut from the crystal at rev-vdW-DF2's lattice (a = 5.657, b = 3.626, c = 5.967 Å), and is 8.2 Å thick, with its lowest 50% of atoms held and Si outermost. In rev-vdW-DF2 it had the lowest surface energy of 37 endings of 9 low-index faces that aren't polar, each in its smallest cell, at chemical potentials midway between those of the film's equilibria with its two neighbouring solids. In rev-vdW-DF2's tests of this slab with Cl, CO and an adatom, a finer k-mesh than the energies' moved an energy of adsorption by up to 0.02 eV (1.4%), and more held layers by 0.11 eV (9.7%), where the percentages are of those energies' mean size.", "method": "Plane-wave PAW DFT in our DFT code. rev-vdW-DF2 made the structures and vibrations, from starts that learned potentials proposed, and r²SCAN+rVV10, optB88-vdW and RPBE are single points on those structures. optB88-vdW is close kin to rev-vdW-DF2, so their agreement shows little, and RPBE has no dispersion, so it binds large fragments too weakly. A star marks what is adsorbed. Each fragment is alone in its cell on a clean face, where a film that grows is crowded and rough. Energies are electronic, with no zero-point energy unless they say so. The slab is Pt48Si48, with its lowest 48 atoms held, in a cell of 1.58 nm² by 27.5 Å, with a dipole correction. Its k-mesh is 2×2 shifted for structures and 2×2 shifted for energies, which are extrapolated from a Gaussian smearing of 0.2 eV. Each energy had a search for lower electronic states. rev-vdW-DF2's also tested for a magnet, and the other methods have spin only where it found one. Wavenumbers are with the slab held still, so by the reduced mass the stretch of a bond to one of its atoms is too low, by up to about half where that atom is much the lighter. Reactants and products are each at their lowest found, and apart, from runs that aren't among those timed here. Atoms count as bonded within 1.22 times the sum of their covalent radii plus 0.1 Å, and hollows of different stacking aren't told apart.", "search": "The learned potential PET-MAD began 18 scans and 40 guesses with the bonds half made, and refined the lowest, which it also tried at 24 other places. Another learned potential climbed from 32 copies of the lowest tops. DFT tried 1 of the lowest paths, and a lower one may exist. Moves between sites and conformers are taken to be faster than the step. One calculator jumped between all these structures, which is the likely cause of any warning on its trajectory's energy.", "known_errors": ["Against 15 barriers of small molecules on Ru, Rh, Ir and NiAl, derived from measurements (three are those of functionals that match molecular beams, one of them RPBE), the mean absolute error was 0.41 eV (46% of the mean size) in rev-vdW-DF2, 0.50 (55%) in r²SCAN+rVV10, 0.35 (39%) in optB88-vdW and 0.16 (18%) in RPBE. On average rev-vdW-DF2 put the 7 from the gas 0.56 eV (77%) too low, the 5 splittings on the surface 0.29 eV (31%) too low and the 3 recombinations 0.28 eV (22%) too high. In rev-vdW-DF2, 29 differences between them of over 0.2 eV (0.87 on average) were 58% off, and 86% had the right sign. So rev-vdW-DF2 missed our pass mark (0.2 eV and 25%, with differences under 50% off and 85% right in sign). RPBE met it. Trends between faces are barely tested. No measured case had a halogen, a precursor or a large ligand, or was on Mo or a silicide.", "A random 162 steps were searched again on PET-MAD alone, about three times as hard and from another seed. In rev-vdW-DF2 its top was over 0.1 eV lower (about 14% of a typical barrier) in 24, and that much higher in 11. Only 10 of the lower ones were converged saddles that lead to the products, and those were at most 0.5 eV lower.", "As a test of the program alone, VASP made r²SCAN+rVV10 single points on the same structures for 1099 steps of smaller fragments without spin. Its barriers differed from our DFT code's by a mean 0.004 eV (0.6% of their mean size), and by at most 0.03."], "outcome": "The top is a saddle that was converged on DFT's forces, with a negative curvature along its mode. DFT relaxations from its two sides gave the structures before and after it. Those could stop at 0.05 eV/Å, so either may be a shelf and no true minimum.", "top_above_the_reactants_eV": {"rev-vdW-DF2": 1.26, "r²SCAN+rVV10": 1.27, "optB88-vdW": 1.28, "RPBE": 1.5, "range": "0.24 eV, 18% of their mean size (0.02 eV without RPBE)"}, "reaction_energy_eV": {"rev-vdW-DF2": 0.42, "r²SCAN+rVV10": 0.32, "optB88-vdW": 0.46, "RPBE": 0.84, "range": "0.52 eV, 102% of their mean size (0.14 eV without RPBE)", "signs": "agree"}, "rates": {"about": "By transition-state theory, at kT/h over the highest in free energy of the top and the two sides, with no tunnelling, diffusion or count of equivalent paths. Where two fragments meet, a constant is per site, and is to be multiplied by both coverages. The adsorbate's atoms vibrate harmonically on a rigid slab, with imaginary modes and those under 50 cm⁻¹ raised to that, which understates the entropy of what is loosely bound.", "°C": [200, 300, 400], "forward": {"rev-vdW-DF2_zero_point_change_to_the_top_eV": -0.19, "rev-vdW-DF2_prefactor_over_the_top_at_300_°C_per_s": "5.0e+12", "log10_rate_constant_per_s": {"rev-vdW-DF2": [1.2, 3.3, 4.7], "r²SCAN+rVV10": [1.0, 3.1, 4.6], "optB88-vdW": [1.0, 3.1, 4.6], "RPBE": [-1.4, 1.1, 2.9], "range": [2.6, 2.2, 1.8], "range_without_RPBE": [0.2, 0.2, 0.1]}}, "backward": {"rev-vdW-DF2_zero_point_change_to_the_top_eV": -0.07, "rev-vdW-DF2_prefactor_over_the_top_at_300_°C_per_s": "2.6e+13", "log10_rate_constant_per_s": {"rev-vdW-DF2": [5.2, 6.7, 7.7], "r²SCAN+rVV10": [3.9, 5.6, 6.8], "optB88-vdW": [5.4, 6.8, 7.8], "RPBE": [7.1, 8.3, 9.1], "range": [3.2, 2.7, 2.3], "range_without_RPBE": [1.5, 1.2, 1.0]}}}, "in_rev-vdW-DF2": {"apart": {"cyclo[CCH2CCHCHCHCHCH]*": "C to 1 Si (×2)", "cyclo[CCCH2CCHCHCHCH]*": "C to 1 Si (×2); C to 1 Pt and 1 Si", "H*": "H to 1 Si"}, "along_the_path": {"before": {"eV_against_the_top_on_the_structures_mesh": -1.28, "parting_C2–H3_Å": 1.1, "bonded": "C to 1 Si (×2)"}, "top": {"eV_against_the_top_on_the_structures_mesh": 0.0, "parting_C2–H3_Å": 1.7, "bonded": "C to 1 Si (×2); H to 1 Si"}, "after": {"eV_against_the_top_on_the_structures_mesh": -0.83, "parting_C2–H3_Å": 3.55, "bonded": "C to 1 Si (×2); H to 1 Si"}}, "at_the_top": {"bonds_to_the_slab_Å": {"C1–Si(s)": [1.86], "H3–Si(s)": [1.71], "C12–Si(s)": [1.91]}, "own_bonds_Å": {"C1–C2": 1.33, "C2–C4": 1.37, "C4–C6": 1.42, "C6–C8": 1.4, "C8–C10": 1.43, "C10–C12": 1.39, "C1–C13": 1.55, "C12–C13": 1.51}, "bader_charge_e": -1.49, "bader_charges_e": {"C1": -0.65, "C2": -0.15, "C4": 0.03, "C6": -0.0, "C8": -0.02, "C10": -0.02, "C12": -0.68, "C13": 0.05}, "work_function_eV": {"clean": 5.07, "with_it": 4.54}, "largest_move_of_a_slab_atom_Å": 0.23, "wavenumbers_cm-1": "1114i 52 81 137 162 218 270 282 300 337 379 467 515 587 639 695 712 781 821 844 850 892 923 927 959 1005 1059 1132 1166 1192 1204 1288 1327 1388 1415 1426 1465 1510 1660 2941 2995 3005 3023 3039 3051", "structure_Å": "C1 0.00 0.00 1.59; C2 -1.11 -0.40 2.20; H3 -1.83 -1.76 1.47; C4 -1.99 0.11 3.12; H5 -2.57 -0.59 3.74; C6 -2.33 1.48 3.25; H7 -3.20 1.65 3.89; C8 -1.81 2.67 2.73; H9 -2.44 3.53 2.97; C10 -0.70 3.05 1.92; H11 -0.82 4.07 1.51; C12 0.49 2.43 1.57; C13 0.89 1.11 2.20; H14 1.95 0.89 2.02; H15 0.71 1.16 3.29; Si(s) 0.25 -0.30 -0.22; Si(s) -2.12 -2.69 0.07; Si(s) 1.44 3.01 0.02"}}, "run_times": ["a search for a fragment's poses with the learned potential PET-MAD (111 atoms): 929 s on 16 vCPUs (AMD EPYC).", "a search for a step's saddles with the learned potential PET-MAD (111 atoms): 739 s on 16 vCPUs (Intel Xeon).", "rev-vdW-DF2 search for a saddle and its ends in our DFT code, with the learned potential PET-MAD choosing the steps (111 atoms): 767 s on 16 vCPUs (AMD EPYC).", "rev-vdW-DF2 relaxation of a slab in our DFT code (96 atoms): 43 s on 16 vCPUs (AMD EPYC).", "rev-vdW-DF2 single point on a slab in our DFT code, with a search for lower electronic states, 3 runs (96 to 111 atoms): 36 to 480 s each on 16 vCPUs (AMD EPYC, Intel Xeon).", "r²SCAN+rVV10 single point on a slab in our DFT code, with a search for lower electronic states, 2 runs (96 to 111 atoms): 139 to 360 s each on 16 vCPUs (AMD EPYC, Intel Xeon).", "optB88-vdW single point on a slab in our DFT code, with a search for lower electronic states, 2 runs (96 to 111 atoms): 39 to 86 s each on 16 vCPUs (AMD EPYC, Intel Xeon).", "RPBE single point on a slab in our DFT code, with a search for lower electronic states, 2 runs (96 to 111 atoms): 25 to 73 s each on 16 vCPUs (AMD EPYC).", "searches for saddles and their ends with a learned potential, and not DFT (111 atoms): 18 s on one shared H100.", "rev-vdW-DF2 force constants of an adsorbate by finite differences in our DFT code, 3 runs (111 atoms): 730 to 1,067 s each on 16 vCPUs (AMD EPYC, Intel Xeon)."]}